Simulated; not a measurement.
{"film": "amorphous Ga₂O₃", "guest": "Nb", "charge": "+5", "method": "Plane-wave PAW DFT in our DFT code, at Γ, in fixed periodic cells with one added atom of the guest. Many starts were proposed by a learned potential, and r²SCAN found every structure here, with a cutoff of 330 eV, coarse grids and a held total spin. Energies are single points at those structures, with a free spin and the program's search for lower electronic states, in r²SCAN, r²SCAN+rVV10 and PBEsol at 570 eV, and in HSE06 and DD-PBE0 at 510 eV. (The cutoffs are smooth, and the program's warnings quote their upper ends, 10% higher.) Another method may prefer another site, spin or path than r²SCAN's. DD-PBE0 is PBE0 with 1/ε∞ of exact exchange, here 0.29. A full shell with a wide gap was tested for a magnetic state only in r²SCAN. There is no spin–orbit coupling, and no thermal or zero-point term. A cell's highest filled and lowest empty Kohn–Sham levels are given where they lie at the guest, shifted for its images, which can put them outside the gap.", "cells": "The film is modelled by 6 periodic cells, with no surface, which were chosen from 8 for a low energy and a wide gap. First the learned potential PET-MAD-S 1.6 quenched them from the melt at a median rate of about 50 K/ps, with springs to keep hot anions from pairing. r²SCAN, in an earlier build of our DFT code, then aged each by keeping whichever of over 100 local disturbances lowered it, and r²SCAN+rVV10 relaxed it to zero stress. This record uses 2 of them.", "check_against_measurements": "This film and charge haven't been checked. In the method's main check, which it missed, singly charged ions' barriers in SiO₂ and As₂Se₃ were about a quarter too low. Six looser comparisons were from 56% too low to 31% too high, and four disputed or doubtful measurements were missed by factors of 2 to 9.", "known_errors": "Cells' barriers scatter by a median 21% of their mean. A missed chain leaves a barrier too high, and a missed site too low. Searched twice as hard from another seed, 11 barriers under 2.8 eV moved by a mean of 7% (37% at worst). Higher ones are usually too high: 11 moved by a mean of 12% (39% at worst), mostly downwards. The RPA, at r²SCAN's structures, differed from 113 full shells' barriers by a mean of 4%, and VASP's r²SCAN from 14 barriers by 1%. In cells four times as large, 9 barriers at charge +1 moved by a mean of 1.4%, and 3 other saddles weren't found again. Real films have rarer and deeper traps, and other defects, than a few small cells do.", "film_alone": {"atoms_in_a_cell": {"Ga": 42, "O": 63}, "density_g_per_cm3": 5.33, "r²SCAN_permittivity_at_Γ_as_a_median_of_three_cells": {"static": 11.27, "optical": 3.47}, "gap_at_Γ_eV": {"r²SCAN": 2.6, "r²SCAN+rVV10": 2.55, "PBEsol": 1.95, "HSE06": 3.78, "DD-PBE0": 4.93}}, "definitions": "A cell's barrier is the highest top on the lowest chain of hops found that takes the guest from its lowest site to a site at least 10 Å away, and counts from the lowest site. The search, in r²SCAN, pulled the guest from the low sites in many directions, ran elastic bands between some of them, converged the saddles that mattered, and relaxed to both sides of each. The other methods were run only at the first site and r²SCAN's one or two highest tops, so they can miss their own highest. It's that atom's own barrier, with no field and no other defect. The charge is the whole cell's, and the barrier has no correction for its images. The film's strain energy is that of its atoms as they stand, with the guest taken away, over the untouched film. Its lasting change compares the last site with the first, each emptied and relaxed. Two of the film's atoms count as bonded up to 0.33 Å over their covalent radii's sum, unless both are Si, Ge, B or P and they share two or more N, O or C neighbours. A bond is listed as broken or made only if their distance also changes by over 0.5 Å, and a metal's contacts with metals, Si or Ge aren't listed.", "this_charge's_mean_energy_over_the_stablest_at_mid-gap_eV": {"r²SCAN": 0.0, "HSE06": 0.0}, "mean_barrier_eV": {"r²SCAN": 5.44, "r²SCAN+rVV10": 5.43, "PBEsol": 5.09, "HSE06": 5.54, "DD-PBE0": 5.63}, "methods_spread_percent_of_r²SCAN's": 10, "methods_agree_on_the_cells'_order": true, "rates": {"about": "log₁₀ of the rate a second of such a move, from each method's mean barrier, with an assumed prefactor of 10¹³ a second, no field, and the film and the charge unchanged. An error of 0.2 eV is 1.5 powers of ten at 400 °C.", "100 °C": {"r²SCAN": -60.5, "r²SCAN+rVV10": -60.3, "PBEsol": -55.7, "HSE06": -61.8, "DD-PBE0": -63.0, "r²SCAN's_slowest_and_fastest_cells": [-71.5, -49.3]}, "400 °C": {"r²SCAN": -27.7, "r²SCAN+rVV10": -27.7, "PBEsol": -25.1, "HSE06": -28.5, "DD-PBE0": -29.2, "r²SCAN's_slowest_and_fastest_cells": [-33.8, -21.5]}}, "by_cell": {"cell 1": {"search": "9 paths that a learned potential proposed, 596 pulls and 24 bands met 523 sites and 71 converged saddles, in 40,617 force calls, of which the last 5,858 gained little or nothing. It had gone on from a lower site that was found after it first ended.", "barrier_eV": {"r²SCAN": 4.61, "r²SCAN+rVV10": 4.64, "PBEsol": 4.48, "HSE06": 4.67, "DD-PBE0": 4.73}, "r²SCAN": {"lowest_site": {"film's_bonds_changed": {"broken": {"Ga–O": 8}, "made": {"Ga–O": 6}}, "guest's_Bader_charge_e": 2.86, "cell's_moment_μB": 0, "film's_strain_energy_eV": 10.95}, "highest_top": {"distance_from_the_lowest_site_Å": 6.3, "film's_bonds_changed_since_then": {"broken": {"Ga–O": 19}, "made": {"Ga–O": 13}}, "neighbours_Å": "O 1.76, O 1.88, O 1.95, O 2.04, O 2.29, O 2.34", "guest's_Bader_charge_e": 2.79, "cell's_moment_μB": 0, "film's_strain_energy_eV": 13.06}, "hops": [{"neighbours_at_the_top_Å": "O 1.79, O 1.86, O 1.98, O 2.10, O 2.15, O 2.84", "neighbours_there_Å": "O 1.80, O 1.90, O 1.91, O 1.97, O 2.17", "guest_moves_Å": 2.2, "film's_largest_move_Å": 1.1, "lesser_sites_passed": 2}, {"neighbours_at_the_top_Å": "O 1.80, O 1.86, O 1.87, O 2.04, O 2.20", "guest_moves_Å": 2.7, "film's_largest_move_Å": 4.2, "lesser_sites_passed": 8}, {"top_is": "the highest point of a pull or a band, as no saddle converged", "neighbours_at_the_top_Å": "O 1.82, O 1.85, O 1.91, O 2.10, O 2.15", "guest_moves_Å": 0.2, "film's_largest_move_Å": 0.9}, {"top_is": "the highest point of a pull or a band, as no saddle converged", "neighbours_at_the_top_Å": "O 1.76, O 1.88, O 1.95, O 2.04, O 2.29, O 2.34", "neighbours_there_Å": "O 1.85, O 1.89, O 1.98, O 1.99, O 2.04, O 2.40", "guest_moves_Å": 3.3, "film's_largest_move_Å": 2.1, "lesser_sites_passed": 10}, {"guest_moves_Å": 2.9, "film's_largest_move_Å": 1.8, "lesser_sites_passed": 3}, {"top_is": "the highest point of a pull or a band, as no saddle converged", "neighbours_at_the_top_Å": "O 1.79, O 1.82, O 1.93, O 2.08, O 2.19, Ga 2.70", "neighbours_there_Å": "O 1.86, O 1.88, O 1.99, O 2.02, O 2.10, O 2.47, O 2.89", "guest_moves_Å": 1.6, "film's_largest_move_Å": 1.6}], "film's_bonds_changed_at_the_end": {"broken": {"Ga–O": 29}, "made": {"Ga–O": 20}}, "lasting_change_in_the_film_eV": 0.53}}, "cell 2": {"search": "277 pulls and 15 bands met 280 sites and 6 converged saddles, in 18,266 force calls, of which the last 5,604 gained little or nothing.", "barrier_eV": {"r²SCAN": 6.26, "r²SCAN+rVV10": 6.22, "PBEsol": 5.7, "HSE06": 6.41, "DD-PBE0": 6.53}, "r²SCAN": {"lowest_site": {"film's_bonds_changed": {"broken": {"Ga–O": 9}, "made": {"Ga–O": 12}}, "guest's_Bader_charge_e": 2.89, "cell's_moment_μB": 0, "film's_strain_energy_eV": 11.26}, "highest_top": {"distance_from_the_lowest_site_Å": 4.0, "film's_bonds_changed_since_then": {"broken": {"Ga–O": 6}, "made": {"Ga–O": 6}}, "neighbours_Å": "O 1.88, O 1.88, O 1.89, O 2.02, O 2.38, O 2.66, O 2.81", "guest's_Bader_charge_e": 2.79, "cell's_moment_μB": 0, "film's_strain_energy_eV": 13.77, "atoms_within_3.6_Å_of_the_guest_xyz": "O -0.44 1.77 -0.42; O 0.24 -1.85 -0.22; O -0.94 -0.23 1.62; O 2.01 0.15 -0.06; O 0.56 -0.03 -2.31; O -2.10 0.46 -1.56; O 1.11 1.93 1.71; Ga -0.38 1.63 -2.27; Ga -0.46 -1.97 2.19; Ga 1.99 2.37 0.16; Ga 2.42 -0.03 -1.96; Ga 2.81 -1.04 1.34; O 1.42 -1.79 2.36; O 1.43 2.56 -1.67; Ga -1.42 1.43 2.71; O -2.64 1.90 1.32; Ga 1.18 -3.13 -1.27; Ga -3.13 1.69 -0.45"}, "hops": [{"top_is": "the highest point of a pull or a band, as no saddle converged", "neighbours_at_the_top_Å": "O 1.88, O 1.88, O 1.89, O 2.02, O 2.38, O 2.66, O 2.81", "guest_moves_Å": 2.7, "film's_largest_move_Å": 4.2, "lesser_sites_passed": 6}, {"top_is": "the highest point of a pull or a band, as no saddle converged", "neighbours_at_the_top_Å": "O 1.79, O 1.83, O 1.89, O 1.94", "guest_moves_Å": 1.4, "film's_largest_move_Å": 1.5}, {"top_is": "the highest point of a pull or a band, as no saddle converged", "guest_moves_Å": 1.6, "film's_largest_move_Å": 2.9, "lesser_sites_passed": 3}, {"top_is": "the highest point of a pull or a band, as no saddle converged", "neighbours_at_the_top_Å": "O 1.88, O 1.94, O 1.96, O 2.03, O 2.05, O 2.37, O 2.79", "neighbours_there_Å": "O 1.82, O 1.87, O 1.99, O 2.00, O 2.14, O 2.35", "guest_moves_Å": 0.6, "film's_largest_move_Å": 1.8, "lesser_sites_passed": 2}, {"top_is": "the highest point of a pull or a band, as no saddle converged", "neighbours_at_the_top_Å": "O 1.82, O 1.83, O 1.97, O 2.02, O 2.20, O 2.68", "neighbours_there_Å": "O 1.77, O 1.83, O 1.95, O 2.00, O 2.25", "guest_moves_Å": 3.2, "film's_largest_move_Å": 2.2, "lesser_sites_passed": 2}, {"top_is": "the highest point of a pull or a band, as no saddle converged", "neighbours_at_the_top_Å": "O 1.82, O 1.85, O 1.93, O 2.28, O 2.38, O 2.54, O 2.64", "guest_moves_Å": 4.2, "film's_largest_move_Å": 2.2, "lesser_sites_passed": 4}], "film's_bonds_changed_at_the_end": {"broken": {"Ga–O": 47}, "made": {"Ga–O": 42}}, "lasting_change_in_the_film_eV": 0.52}}}, "doubts": ["Some of these results are doubtful; see the notes after them."], "notes_on_the_results": {"doubts": ["The highest top in cell 1 is the highest point of a pull or a band, as no saddle converged, so it's rough, and more often too high than too low.", "The highest top in cell 2 is the highest point of a pull or a band, as no saddle converged, so it's rough, and more often too high than too low."]}, "run_times": ["further relaxations at one charge, in r²SCAN at the searches' cutoff, in our DFT code, 2 runs (106 atoms): 78 to 82 s each on one H100.", "a stretch of the search for hops, in r²SCAN at the searches' cutoff, in our DFT code, 7 runs (106 atoms): 303 to 1,447 s each on one H100.", "searches for saddles and their ends with a learned potential, and not DFT, 6 runs (106 atoms): 356 to 780 s each on one shared H100.", "saddles from proposed paths, in r²SCAN at the searches' cutoff, in our DFT code, 2 runs (106 atoms): 80 to 112 s each on one H100.", "bands that could complete a lower chain, in r²SCAN at the searches' cutoff, in our DFT code, 2 runs (106 atoms): 17 to 20 s each on one H100.", "relaxations of the film with the guest taken out, in r²SCAN at the searches' cutoff, in our DFT code, 3 runs (105 atoms): 392 to 711 s each on 4 vCPUs (AMD EPYC 9755).", "single points in r²SCAN, with the search for lower states, in our DFT code, 9 runs (105 to 106 atoms): 134 to 1,262 s each on 8 vCPUs (AMD EPYC 9755).", "single points in r²SCAN, then r²SCAN+rVV10, then PBEsol, with the search for lower states, in our DFT code, 5 runs (106 atoms): 124 to 175 s each on 8 vCPUs (AMD EPYC 9755).", "single points in HSE06, then DD-PBE0, with the search for lower states, in our DFT code, 5 runs (106 atoms): 14 to 21 s each on one H100."]}